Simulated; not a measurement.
{"formula": "CaSn", "space_group": "I4/mmm", "property": "electric field gradients and quadrupole couplings", "method": {"name": "r²SCAN", "program": "dft", "known_error": "In our tests on 74 crystals, 83 quadrupole couplings of various elements lay typically 10% from the measured ones, and within 25% four times in five, though small ones can be far off."}, "notes": ["The gradients are for atoms at rest. Vzz is the tensor's principal value of largest size. A coupling is the size of eQVzz/h, for the isotope's tabulated quadrupole moment Q (Stone, IAEA, INDC(NDS)-0833, 2021). A site's number counts its element's sites in the structure's order.", "Spin–orbit coupling is left out, which can move the gradients at and beside Sn. In our tests it moved some heavy elements' by next to nothing, and Bi's in Bi₂Se₃ by over half."], "caution": "Some of these results are doubtful; see the notes after them.", "structure": {"cell": {"a": 7.077, "c": 8.932}, "sites": [["Ca", "4d", 0, 0.5, 0.25], ["Ca", "4e", 0, 0, 0.2083], ["Sn", "8h", 0.2808, 0.2808, 0]], "relaxed_in": "r²SCAN", "starting_structure": "a calculated one from the Alexandria database"}, "values": {"sites": {"Ca1": {"Vzz_1e21_V_per_m2": -0.73, "asymmetry": 0.0, "Vzz_axis": "along c", "isotope": "43Ca", "quadrupole_coupling_size_MHz": 0.721, "highest_NQR_line_MHz": 0.155}, "Ca2": {"Vzz_1e21_V_per_m2": -0.64, "asymmetry": 0.0, "Vzz_axis": "along c (towards a neighbouring Ca)", "isotope": "43Ca", "quadrupole_coupling_size_MHz": 0.635, "highest_NQR_line_MHz": 0.136}, "Sn": {"Vzz_1e21_V_per_m2": -17.7, "asymmetry": 0.31}}}, "ground_state": {"method": "r²SCAN", "program": "dft", "energy_above_hull_meV_per_atom": 43, "magnetic_order": "none"}, "notes_on_the_results": {"notes": ["At Sn, a coarser mesh of k-points may change the gradient by up to a quarter, or by 0.04 × 10²¹ V/m² where it is small.", "The remaining notes are on the crystal's structure and ground state.", "The crystal lies 43 meV per atom above another structure of this formula, one from the Materials Project in space group Cmcm."]}, "run_times": {"this_property": ["r²SCAN single point with electric field gradients (8 atoms, 12×12×12 k-mesh): 5 s on 16 vCPUs (AMD EPYC).", "r²SCAN single point with electric field gradients (8 atoms, 10×10×10 k-mesh): 20 s on 4 vCPUs (Intel Xeon).", "Together these used 2.7 vCPU-minutes."]}}